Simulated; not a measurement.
{"material": "amorphous Ge₂₉Sb₁₂Se₃₇S₂₂", "family": "infrared chalcogenide glasses", "design": {"base": "Se", "second": "Ge", "second_percent": 29, "third": "S", "third_percent": 22, "fourth": "Sb", "fourth_percent": 12}, "nominal_atomic_percent": {"Ge": 29.0, "S": 22.0, "Sb": 12.0, "Se": 37.0}, "method": "One cell of this glass, which learned potentials quenched from the melt and DFT then relaxed. One cell's values scatter about the glass's. The melts were cooled under a load, which was chosen to bring six trial glasses near their measured densities. So fast a quench leaves more disorder than a real glass has, and the composition may really crystallise or unmix. VASP then calculated the cells in r²SCAN+rVV10 at one k-point, without spin. A learned potential proposes how the ions follow a strain or a field, and directions in which it slides are pinned. That can leave one cell's modulus a fifth too high. The moduli are Voigt's averages, an upper bound. Neighbours are counted within 0.4 Å of the sum of their covalent radii but not across four-membered rings, and their means are over the atoms. The mean bond length averages each kind of bond's median. The formation energy is from the elements' crystals and molecules, with no correction. The electrons' responses are plain r²SCAN's. The spectrum is of independent electrons on a finer mesh, with the empty bands raised by HSE06's shift. Tauc's line is fitted where α is 100,000 to 400,000 per cm. The index is at 1550 nm, from that spectrum alone. The index leaves out the defects' absorption, below the Tauc gap or under 0.25 eV in r²SCAN. A nearly gapless cell's index can be a fifth from the others'.", "check_against_measurements": {"summary": "Against measurements on chalcogenide films and glasses, this method's mean error, and its root-mean-square error in a change, were: density 3% low and 4% (32 cases, and 1 with no value); Young's modulus 14% low and 20% (32 cases); index 7% high and 11% (18 cases); dielectric constant κ 4% high and 24% (8 cases, and 2 with no value); Tauc gap 22% low and 29% (27 cases). Over amorphous materials of all sorts, they were 1% high and 2% for 50 bond lengths, and 1% high and 13% for 53 coordination numbers. Between like materials the Tauc gap did no better than predicting no change. There were too few cases to judge dielectric constant κ. No formation energy or thermal conductivity was compared.", "properties": {"density": {"bar": "met", "least_change_taken_as_resolved": "10%"}, "Young's modulus": {"bar": "missed, with an error in a change of 20%, against a bar of 13% and 44% for predicting no change", "least_change_taken_as_resolved": "22%"}, "refractive index": {"bar": "missed, with an error in a change of 11%, against a bar of 3.5% and 22% for predicting no change", "least_change_taken_as_resolved": "13%"}, "mean bond length": {"bar": "missed, with an error in a change of 2.7% among films, against a bar of 2% and 22% for predicting no change", "least_change_taken_as_resolved": "4%"}, "mean coordination number": {"bar": "missed, with an error in a change of 13% (15% among films), against a bar of 10% and 69% for predicting no change", "least_change_taken_as_resolved": "17%"}}, "failed": {"Tauc gap, between like materials": "an error in a change of 29%, against a bar of 9% and 24% for predicting no change"}}, "atoms_in_the_cell": {"Ge": 29, "S": 22, "Sb": 12, "Se": 37}, "density_g_per_cm3": 4.212, "youngs_modulus_gpa": 22.935, "mean_coordination": 2.7, "mean_bond_length_angstrom": 2.423, "formation_energy_ev_per_atom": -0.195, "static_dielectric_constant": 13.341, "refractive_index": 2.829, "tauc_gap_ev": 1.319, "bulk_modulus_gpa": 17.86, "shear_modulus_gpa": 8.917, "electronic_dielectric_constant": 7.626, "hse06_gap_between_levels_at_gamma_ev": 1.259, "failures": [], "structure_from_the_learned_potential": {"cubic_cell_side_angstrom": 14.137, "positions_angstrom": {"Ge": [[8.52, 4.622, 8.621], [9.088, 0.757, 8.546], [10.302, 4.53, 4.506], [13.58, 3.343, 12.261], [4.679, 0.722, 9.068], [7.717, 13.883, 13.173], [2.331, 0.188, 2.987], [0.694, 13.444, 13.895], [8.866, 2.779, 5.559], [0.827, 10.268, 7.092], [2.887, 7.793, 1.667], [8.036, 8.032, 12.951], [2.112, 8.004, 12.271], [9.449, 13.949, 2.224], [0.83, 5.778, 9.811], [3.654, 4.76, 3.724], [12.266, 9.587, 5.122], [7.039, 2.018, 4.005], [7.502, 8.8, 6.399], [13.193, 6.607, 12.832], [9.117, 11.002, 0.205], [7.906, 7.894, 9.966], [10.38, 6.567, 5.953], [7.505, 12.147, 7.587], [4.972, 1.317, 5.31], [12.07, 12.618, 7.517], [11.546, 4.117, 1.369], [5.272, 5.972, 0.149], [1.629, 12.366, 9.41]], "S": [[7.356, 5.964, 13.453], [12.103, 4.958, 11.765], [8.628, 9.203, 8.322], [12.568, 1.381, 12.036], [7.111, 11.996, 0.068], [0.989, 8.928, 1.433], [0.201, 10.462, 4.987], [6.012, 1.208, 13.365], [5.806, 11.381, 8.945], [14.13, 11.784, 12.542], [9.104, 8.15, 4.983], [8.589, 8.908, 0.775], [1.127, 5.998, 13.052], [6.896, 5.934, 9.56], [7.466, 4.103, 6.728], [11.891, 9.072, 3.003], [13.099, 8.587, 11.79], [13.309, 14.03, 6.319], [10.893, 0.958, 3.455], [10.253, 1.555, 6.722], [4.12, 7.903, 13.853], [7.936, 13.517, 11.02]], "Sb": [[12.772, 13.488, 3.992], [12.558, 10.232, 13.607], [7.189, 3.64, 1.842], [3.898, 8.62, 5.367], [0.224, 2.485, 8.754], [6.363, 3.35, 11.795], [4.126, 13.873, 0.19], [12.858, 1.068, 0.352], [3.549, 9.033, 8.962], [5.501, 12.877, 10.799], [13.727, 7.327, 2.789], [2.367, 0.83, 7.628]], "Se": [[3.423, 2.816, 6.234], [1.412, 3.435, 10.913], [7.27, 13.955, 3.129], [2.416, 0.173, 12.446], [2.244, 5.52, 1.824], [13.459, 11.066, 8.775], [1.86, 12.377, 1.636], [5.799, 5.815, 2.537], [3.483, 1.775, 1.665], [3.881, 13.434, 4.522], [9.758, 7.574, 11.413], [10.232, 11.723, 2.182], [4.244, 4.153, 13.257], [10.448, 11.3, 12.437], [4.568, 8.936, 2.859], [2.576, 6.454, 5.168], [2.786, 11.488, 7.33], [12.577, 7.534, 6.244], [0.308, 1.328, 3.489], [3.248, 6.715, 10.426], [9.522, 0.873, 0.064], [11.131, 13.615, 9.378], [6.526, 9.12, 11.498], [10.759, 11.275, 5.975], [12.504, 4.256, 3.655], [2.674, 10.647, 10.822], [5.798, 7.171, 6.379], [10.458, 5.906, 8.248], [6.679, 10.841, 5.585], [9.235, 5.201, 2.462], [6.252, 0.444, 7.192], [0.915, 4.645, 7.579], [9.08, 2.888, 10.088], [12.018, 6.642, 0.802], [4.819, 3.008, 9.796], [1.299, 8.143, 7.94], [0.164, 3.238, 0.395]]}}, "structure_relaxed_by_dft": {"cubic_cell_side_angstrom": 14.155, "positions_angstrom": {"Ge": [[8.658, 4.709, 8.616], [9.094, 0.906, 8.48], [10.446, 4.632, 4.549], [13.495, 3.403, 12.265], [4.569, 0.632, 8.981], [7.644, 13.959, 13.247], [2.003, 13.967, 2.878], [0.593, 13.469, 13.665], [8.983, 2.832, 5.487], [1.08, 10.42, 7.167], [3.0, 7.724, 1.71], [8.002, 7.974, 12.957], [2.229, 7.886, 12.303], [9.259, 13.906, 2.32], [0.802, 5.928, 9.815], [3.766, 4.727, 3.828], [12.51, 9.649, 5.197], [6.892, 2.204, 4.191], [7.625, 8.895, 6.445], [13.243, 6.685, 12.885], [9.002, 10.97, 0.234], [7.999, 7.936, 9.956], [10.555, 6.654, 6.021], [7.518, 12.471, 7.408], [4.535, 0.773, 4.9], [12.176, 12.695, 7.541], [11.534, 4.261, 1.382], [5.366, 5.867, 0.165], [1.835, 12.407, 9.656]], "S": [[7.433, 5.862, 13.431], [12.059, 5.084, 11.839], [8.79, 9.242, 8.354], [12.431, 1.497, 12.0], [7.023, 11.986, 14.103], [1.104, 8.869, 1.432], [0.418, 10.571, 5.053], [5.913, 1.213, 13.644], [6.19, 11.414, 9.035], [13.87, 11.986, 12.215], [9.25, 8.219, 5.035], [8.44, 8.874, 0.783], [1.127, 5.954, 13.147], [6.992, 6.0, 9.52], [7.628, 4.219, 6.72], [12.105, 9.214, 3.058], [13.177, 8.657, 11.812], [13.332, 14.082, 6.216], [10.767, 0.858, 3.531], [10.418, 1.749, 6.788], [4.218, 7.814, 13.88], [7.834, 13.96, 11.047]], "Sb": [[12.566, 13.352, 4.0], [12.58, 10.359, 13.538], [7.474, 3.628, 1.926], [4.025, 8.75, 5.344], [0.055, 2.639, 8.714], [6.347, 3.147, 11.889], [4.013, 13.727, 0.151], [12.862, 1.047, 0.327], [3.778, 9.074, 9.145], [5.535, 12.933, 10.753], [13.808, 7.369, 2.833], [2.124, 0.758, 7.705]], "Se": [[3.015, 2.414, 5.952], [1.279, 3.525, 10.864], [7.112, 14.094, 3.206], [2.385, 0.263, 12.377], [2.365, 5.456, 1.907], [13.628, 11.165, 8.779], [1.628, 12.191, 1.273], [5.91, 5.703, 2.545], [3.375, 1.445, 1.814], [2.948, 12.882, 4.677], [9.803, 7.622, 11.472], [9.986, 11.638, 2.285], [4.25, 4.121, 13.258], [10.359, 11.288, 12.495], [4.687, 8.937, 2.827], [2.75, 6.515, 5.228], [3.119, 11.513, 7.59], [12.81, 7.568, 6.256], [0.035, 1.097, 3.138], [3.311, 6.624, 10.422], [9.514, 0.771, 0.14], [11.047, 13.58, 9.341], [6.547, 9.113, 11.474], [10.909, 11.255, 6.041], [12.63, 4.311, 3.619], [2.875, 10.66, 11.05], [5.885, 7.299, 6.442], [10.625, 5.994, 8.313], [6.734, 10.876, 5.536], [9.361, 5.387, 2.514], [5.992, 0.392, 7.027], [0.852, 4.796, 7.578], [9.156, 2.994, 10.116], [12.06, 6.801, 0.822], [4.711, 2.838, 9.928], [1.559, 8.274, 7.991], [0.133, 3.223, 0.348]]}}, "run_times": ["melt and quench on a learned NEP in LAMMPS, and an anneal on PET-MAD-S 1.6, 6 runs (100 atoms): 859 to 1,328 s each on 4 vCPUs (AMD EPYC).", "r²SCAN+rVV10 relaxation in VASP, 6 runs (100 atoms): 826 to 1,660 s each on 16 vCPUs (AMD EPYC, Intel Xeon).", "r²SCAN response to a field in VASP, 4 runs (100 atoms): 1,009 to 3,182 s each on 16 vCPUs (AMD EPYC, Intel Xeon).", "r²SCAN+rVV10 force constants in VASP, 4 runs (100 atoms): 381 to 852 s each on 16 vCPUs (AMD EPYC, Intel Xeon).", "r²SCAN+rVV10 elastic constants in VASP, 6 runs (100 atoms): 584 to 1,120 s each on 16 vCPUs (AMD EPYC, Intel Xeon).", "HSE06 levels in VASP, 4 runs (100 atoms): 148 to 245 s each on 16 vCPUs (AMD EPYC, Intel Xeon).", "r²SCAN optical spectrum in VASP, 4 runs (100 atoms): 430 to 660 s each on 16 vCPUs (AMD EPYC, Intel Xeon)."]}